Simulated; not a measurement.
{"formula": "BaNiGe", "space_group": "P2_13", "property": "plasma frequency and Fermi velocity", "method": {"name": "r²SCAN", "program": "The DFT code and BoltzTraP2 26.3.1", "known_error": "In our tests on 28 metals, its plasma frequencies missed the measured ones by 13% in the median and were mostly too high, most of all in the magnets Fe and FeSn, at 1.7 and 2.6 times the measured."}, "notes": ["BoltzTraP2 interpolated the bands from 48 irreducible k-points. The sums over the Fermi surface are at 300 K, without spin–orbit coupling. The plasma frequency is Drude's, unscreened. All electrons are taken to have one mean free path λ, which isn't calculated. Correlations that make electrons heavier are left out."], "structure": {"cell": {"a": 6.565}, "sites": [["Ba", "4a", 0.1042, 0.1042, 0.1042], ["Ni", "4a", 0.8464, 0.8464, 0.8464], ["Ge", "4a", 0.4014, 0.4014, 0.4014]], "relaxed_in": "r²SCAN", "starting_structure": "a calculated one from the Open Quantum Materials Database"}, "values": {"plasma_frequency_eV": 2.2, "rms_fermi_velocity_1e5_m_per_s": 4.33, "resistivity_times_mean_free_path_1e-16_ohm_m2": 44.5}, "ground_state": {"method": "r²SCAN", "program": "dft", "energy_above_hull_meV_per_atom": 0, "magnetic_order": "none"}, "notes_on_the_results": {"notes": ["On their own k-mesh, these sums have 0.23 states per eV and atom at the Fermi level."]}, "run_times": {"this_property": ["r²SCAN single point with band energies (12 atoms, 250 k-points, bands at 22 k-points): 20 s on 4 vCPUs (AMD EPYC).", "r²SCAN single point with band energies, 2 runs (12 atoms, 250 k-points): 14 s (bands at 48 k-points) and 55 s (bands at 320 k-points) on 16 vCPUs.", "BoltzTraP2, band interpolation and Boltzmann transport, 2 runs (12 atoms, 8 bands): 3 s (48 irreducible k-points) and 4 s (22 irreducible k-points) on 4 vCPUs (AMD EPYC).", "Together these used 20 vCPU-minutes."]}}